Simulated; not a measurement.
{"formula": "Sr3ZnGe2O8", "space_group": "P-3m1", "property": "effective masses", "method": {"name": "r²SCAN without spin–orbit coupling or phonons, as the bare bands' conductivity masses, averaged over each edge's carriers at 300 K", "program": "The DFT code and BoltzTraP2 26.3.1", "known_error": "In our tests against HSE06 with spin–orbit coupling, r²SCAN's mean masses were 8% off for the electrons of 12 semiconductors and 13% off for the holes of nine, which were mostly too light."}, "notes": ["A carrier's mass is the harmonic mean over directions.", "The distance to the next band is the least at one k-point, among the states within 0.1 eV of the edge.", "The remaining notes are on the crystal's structure and ground state.", "The gap in r²SCAN is typically 20 to 30% too narrow, by our tests."], "values": {"electron_mass_mₑ": 0.37, "electron_masses_by_direction_mₑ": {"in the ab plane": 0.36, "along c": 0.39}, "electron_density_of_states_mass_mₑ": 0.37, "effective_density_of_conduction_states_at_300_K_per_cm3": 5.6e+18, "conduction_bottom_at": "Γ", "distance_to_the_next_conduction_band_eV": 2.29, "hole_mass_mₑ": 1.9, "hole_masses_by_direction_mₑ": {"in the ab plane": 1.6, "along c": 3.3}, "hole_density_of_states_mass_mₑ": 6.7, "effective_density_of_valence_states_at_300_K_per_cm3": 4.4e+20, "valence_top_at": "A", "distance_to_the_next_valence_band_eV": 0.0}, "structure": {"cell": {"a": 5.578, "c": 7.065}, "sites": [["Sr", "1a", 0, 0, 0], ["Sr", "2d", "1/3", "2/3", 0.3554], ["Zn", "1b", 0, 0, 0.5], ["Ge", "2d", "1/3", "2/3", 0.7893], ["O", "2d", "1/3", "2/3", 0.0308], ["O", "6i", 0.1674, 0.8326, 0.6858]], "relaxed_in": "r²SCAN", "starting_structure": "a calculated one from the Alexandria database"}, "ground_state": {"method": "r²SCAN", "program": "dft", "energy_above_hull_meV_per_atom": 59, "magnetic_order": "none"}, "notes_on_the_results": {"notes": ["Two bands meet at the valence top, to within 5 meV."]}, "run_times": {"this_property": ["r²SCAN single point with band energies, 2 runs (14 atoms, 4×4×4 k-mesh): 6 s (bands at 1 k-point) and 11 s (bands at 38 k-points) on 4 vCPUs (AMD EPYC).", "r²SCAN single point with band energies, 5 runs (14 atoms, 4×4×4 k-mesh): from 6 s (bands at 154 k-points) to 15 s (bands at 320 k-points) on 16 vCPUs (AMD EPYC), summing to 49 s.", "BoltzTraP2, band interpolation and Boltzmann transport (14 atoms, 11 bands, 638 irreducible k-points): 29 s on 4 vCPUs (AMD EPYC).", "Together these used 16 vCPU-minutes."]}}